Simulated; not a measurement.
{"formula": "Au4Sb", "space_group": "I4/m", "property": "Mössbauer parameters", "of": {"nucleus": "197Au"}, "method": {"name": "r²SCAN", "program": "dft", "known_error": "Those of linear gold(I) were 11 to 38% too small, and those of square-planar gold(III) up to 1.9 mm/s off, most of all where the measured one is near zero."}, "notes": ["Spin–orbit coupling is left out, which can move the gradients at and beside Au and Sb. In our tests it moved some heavy elements' by next to nothing, and Bi's in Bi₂Se₃ by over half."], "structure": {"cell": {"a": 6.841, "c": 4.067}, "sites": [["Au", "8h", 0.1922, 0.3945, 0], ["Sb", "2a", 0, 0, 0]], "relaxed_in": "r²SCAN", "starting_structure": "a calculated one from the Alexandria database"}, "values": {"sites": {"Au": {"isomer_shift_mm_per_s": null, "quadrupole_splitting_mm_per_s": 0.51, "Vzz_1e21_V_per_m2": 4.62, "asymmetry": 0.5, "Vzz_axis": "at right angles to c"}}}, "ground_state": {"method": "r²SCAN", "program": "dft", "energy_above_hull_meV_per_atom": 107, "magnetic_order": "none"}, "notes_on_the_results": {"notes": ["The parameters are for atoms at rest. Velocities are for the γ ray of 77.3 keV. The splitting has the sign of eQVzz, for the ground level's tabulated quadrupole moment Q of +547 mb (Stone, IAEA, INDC(NDS)-0833, 2021).", "At Au the isomer shift comes out as −0.24 mm/s.", "By Löwdin's projections in the DFT code, Au's d orbitals hold 9.75 electrons, and dxy + dx²−y² − (dxz + dyz)/2 − dz² is +0.02, with z along the axis of Vzz. These counts move charge from anions to cations, so they compare only between sites with like neighbours, and to about 0.03 electron. A positive imbalance makes Vzz more positive, but uneven p orbitals, which aren't counted, often outweigh it.", "The isomer shift is against a source in Pt, from the density at the nucleus by a straight line that is fitted to the measured shifts of 12 sites. It misses those by nearly a fifth of their range, so the shift isn't given as a value."]}, "run_times": {"this_property": ["r²SCAN single point with electric field gradients (5 atoms, 4,320 k-points): 88 s on 4 vCPUs (Intel Xeon).", "r²SCAN single point with electric field gradients on a coarser k-mesh as a check (5 atoms, 2,048 k-points): 36 s on 4 vCPUs (Intel Xeon).", "r²SCAN single point (5 atoms, 1,215 k-points): 21 s on 4 vCPUs (AMD EPYC).", "Together these used 9.7 vCPU-minutes."]}}